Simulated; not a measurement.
{"formula": "BaH2Cl4", "space_group": "Fddd", "property": "band gap", "method": {"name": "HSE06, without phonons or spin–orbit coupling, but for the values that name the coupling", "program": "dft"}, "notes": ["HSE06's band edges were sought on its k-mesh, at points where the ground state's bands lie at or near their edges, and where its own levels pointed to a narrower gap. So a place that symmetry doesn't fix is usually taken from those bands, and is only rough.", "Coordinates of k are in the reciprocal axes of the conventional cell."], "structure": {"origin_choice": 2, "cell": {"a": 7.206, "b": 13.826, "c": 13.914}, "sites": [["Ba", "8a", 0.125, 0.125, 0.125], ["H", "16g", 0.125, 0.125, 0.5109], ["Cl", "32h", 0.0251, 0.2949, 0.9851]], "relaxed_in": "r²SCAN+rVV10", "starting_structure": "a calculated one from the Open Quantum Materials Database"}, "values": {"band_gap_eV": 6.93, "gap_type": "indirect", "valence_top_at": "Γ", "conduction_bottom_at": "near k = (0, 0, 0.7)", "least_direct_gap_eV": 6.99, "least_direct_gap_at": "near k = (0, 0, 0.5)", "band_gap_with_spin_orbit_eV": 6.92}, "ground_state": {"method": "r²SCAN+rVV10", "program": "dft", "energy_above_hull_meV_per_atom": 56, "band_gap_eV": 6.06, "magnetic_order": "none"}, "notes_on_the_results": {"notes": ["The gap with spin–orbit coupling is HSE06's, less the 0.01 eV that the coupling takes from the gap in r²SCAN on this structure."], "on_the_method": {"known_error": "In our tests on 19 halides to which it gave over 6 eV, HSE06 was 2 eV narrower than the measured gap on average."}}, "run_times": {"this_property": ["HSE06 single point with band energies (14 atoms, 3×3×3 k-mesh, bands at 9 k-points): 11 s on 16 vCPUs (AMD EPYC).", "r²SCAN single point, 2 runs (14 atoms): 16 s (32 k-points) and 25 s (5×5×5 k-mesh) on 4 vCPUs (Intel Xeon).", "r²SCAN single point with band energies (14 atoms, 32 k-points, bands at 53 k-points): 8 s on 16 vCPUs (Intel Xeon).", "r²SCAN single point with band energies, 2 runs (14 atoms, 32 k-points): 15 s (bands at 15 k-points) and 22 s (bands at 21 k-points) on 4 vCPUs (Intel Xeon).", "r²SCAN+SOC single point with band energies (14 atoms, 32 k-points, with a search for the band edges over many further k-points): 15 s on 16 vCPUs (Intel Xeon).", "Together these used 14 vCPU-minutes.", "Of these, the runs added for a study of the band edges with spin–orbit coupling (methods run: r²SCAN, r²SCAN+SOC) used 11 vCPU-minutes.", "A calculation may also rest on runs that weren't added for it."]}}